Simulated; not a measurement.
{"formula": "KCo(SO4)2", "space_group": "P-1", "property": "electric field gradients and quadrupole couplings", "method": {"name": "r²SCAN+U (U = 2.3 eV on Co)", "program": "dft", "known_error": "In our tests on 74 crystals, none a known magnet or with a U, 83 quadrupole couplings lay typically 10% from the measured ones, but small ones can be far off, and in four salts with nearly degenerate d orbitals Fe's Mössbauer splittings were mostly 1.6 to 3 times too large."}, "notes": ["The gradients are for atoms at rest. Vzz is the tensor's principal value of largest size. A coupling is the size of eQVzz/h, for the isotope's tabulated quadrupole moment Q (Stone, IAEA, INDC(NDS)-0833, 2021). A site's number counts its element's sites in the structure's order.", "The gradients are those of the magnetic state, whose order, uneven filling of the orbitals or slight distortion can give a site a gradient or an asymmetry that the structure's symmetry forbids. Where it makes a site's atoms differ, the largest is given. An NQR line leaves out the hyperfine field of that order, which would split it.", "The remaining notes are on the crystal's structure and ground state.", "In our tests on oxides, the gap in r²SCAN with a U missed measured ones by 0.5 eV on average, and was about as often too wide as too narrow.", "r²SCAN+U can choose the wrong magnetic order, or give one to a crystal that really has none.", "With a U, an order of the d orbitals can distort a crystal far more than it really does."], "caution": "The crystal's structure or ground state is in some doubt; see the notes after the results.", "structure": {"cell": {"a": 4.757, "b": 4.781, "c": 8.019, "alpha": 89.24, "beta": 88.94, "gamma": 60.63}, "sites": [["K", "1a", 0, 0, 0], ["Co", "1b", 0, 0, 0.5], ["S", "2i", 0.3308, 0.3392, 0.2885], ["O", "2i", 0.0559, 0.6457, 0.3484], ["O", "2i", 0.29, 0.0658, 0.3551], ["O", "2i", 0.3328, 0.3312, 0.1076], ["O", "2i", 0.3616, 0.6977, 0.6503]], "relaxed_in": "r²SCAN+U (U = 2.3 eV on Co)", "starting_structure": "a calculated one from the Alexandria database"}, "values": {"sites": {"K": {"Vzz_1e21_V_per_m2": 1.9, "asymmetry": 0.08, "isotope": "39K", "quadrupole_coupling_size_MHz": 2.78, "highest_NQR_line_MHz": 1.39}, "Co": {"Vzz_1e21_V_per_m2": 18.1, "asymmetry": 0.17, "Vzz_axis": "at 24° to its shortest bond (to O)", "isotope": "59Co", "quadrupole_coupling_size_MHz": 184, "highest_NQR_line_MHz": 39.3}, "S": {"Vzz_1e21_V_per_m2": -3.1, "asymmetry": 0.55, "isotope": "33S", "quadrupole_coupling_size_MHz": 5.21, "highest_NQR_line_MHz": 2.73}, "O1": {"Vzz_1e21_V_per_m2": 14.0, "asymmetry": 0.11, "isotope": "17O", "quadrupole_coupling_size_MHz": 8.66, "highest_NQR_line_MHz": 2.59}, "O2": {"Vzz_1e21_V_per_m2": 14.1, "asymmetry": 0.21, "isotope": "17O", "quadrupole_coupling_size_MHz": 8.7, "highest_NQR_line_MHz": 2.59}, "O3": {"Vzz_1e21_V_per_m2": 12.5, "asymmetry": 0.05, "isotope": "17O", "quadrupole_coupling_size_MHz": 7.76, "highest_NQR_line_MHz": 2.33}, "O4": {"Vzz_1e21_V_per_m2": 14.2, "asymmetry": 0.27, "isotope": "17O", "quadrupole_coupling_size_MHz": 8.8, "highest_NQR_line_MHz": 2.6}}}, "ground_state": {"method": "r²SCAN+U", "program": "dft", "energy_above_hull_meV_per_atom": 8, "magnetic_order": "antiferromagnetic", "kind_of_order_is_decided_in_this_method": false}, "notes_on_the_results": {"notes": ["By Löwdin's projections, Co's d orbitals hold 6.80 electrons, and dxy + dx²−y² − (dxz + dyz)/2 − dz² is +0.69, with z along the axis of Vzz. These counts move charge from anions to cations, so they compare only between sites with like neighbours, and to about 0.03 electron. A positive imbalance makes Vzz more positive, but uneven p orbitals, which aren't counted, often outweigh it.", "The remaining notes are on the crystal's structure and ground state.", "The crystal's relaxation began in space group P-3 with 12 atoms in the primitive cell, and didn't keep that symmetry.", "The electrons with a U may settle in several states, and this is the lowest that a search found in this cell."]}, "run_times": {"this_property": ["r²SCAN+U single point with electric field gradients (24 atoms, 128 k-points, spin-polarised): 41 s on 16 vCPUs (Intel Xeon).", "r²SCAN+U single point (24 atoms, 128 k-points, spin-polarised): 22 s on 16 vCPUs (AMD EPYC).", "Together these used 17 vCPU-minutes."]}}